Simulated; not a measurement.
{"formula": "ScB2", "space_group": "P6/mmm", "property": "an error bar on a formation energy", "method": {"name": "BEEF-vdW's ensemble, starting from the crystal as relaxed in r²SCAN", "program": "VASP 6.6.1", "settings": {"compare": "elements"}, "run_in": "BEEF-vdW", "as_run": ["Energies in BEEF-vdW, by VASP. Each spread is one standard deviation over its ensemble of functionals, with the structures and densities held.", "The crystal was relaxed again in BEEF-vdW, without spin, as its ground state had no moments, and its volume fell by 0.4%."], "by_quantity": ["formation energy: BEEF-vdW, with its ensemble's spread"], "in_general": "The crystal, its elements and competing phases are relaxed in BEEF-vdW, a trained functional with an ensemble of variants (Wellendorff et al., 2012). Of our 124 nonmagnetic compounds, 65% had a measured enthalpy within one spread. BEEF-vdW's formation enthalpies were 0.18 eV per atom too shallow for insulators, 0.12 for carbides, nitrides and borides, and about right for intermetallics. The spread misses errors that all variants share, as in NiO. VASP gives the energies, their parts, forces and stresses, and ASE makes the ensemble's members from the parts. Our own scripts step the structures to their minima, take differences between phases, and work out the members' spread and shares."}, "notes": ["Energies in BEEF-vdW, by VASP. Each spread is one standard deviation over its ensemble of functionals, with the structures and densities held.", "It wasn't set against any competing phase."], "structure": {"cell": {"a": 3.142, "c": 3.526}, "sites": [["Sc", "1a", 0, 0, 0], ["B", "2d", "1/3", "2/3", 0.5]], "relaxed_in": "r²SCAN", "starting_structure": "a measured one from the Crystallography Open Database"}, "values": {"formation_energy_in_BEEF-vdW_in_eV_per_atom": -0.847, "spread_of_the_formation_energy_over_BEEF-vdW's_ensemble_in_eV_per_atom": 0.084}, "notes_on_the_results": {"notes": ["The crystal was relaxed again in BEEF-vdW, without spin, as its ground state had no moments, and its volume fell by 0.4%.", "Formation energy: −0.847 eV per atom, with a spread of 0.084, from hcp Sc (space group P6_3/mmc, ferromagnetic in BEEF-vdW, unlike the real metal) and α-rhombohedral B (space group R-3m)."], "on_the_method": {"uncertainty_of_the_calculation": {"formation energy": "0.08 eV per atom"}}}, "run_times": {"this_calculation": ["VASP, BEEF-vdW single point (3 atoms, 180 k-points, light settings): 14 s on 16 vCPUs (AMD EPYC).", "The learned potential PET-OMat, finite-difference Hessian to precondition DFT's relaxation, 2 runs (3 atoms): 11 s each on 4 vCPUs (AMD EPYC).", "VASP, BEEF-vdW relaxation, 2 runs (3 atoms, 3 steps): 51 s (900 k-points) and 93 s (4,335 k-points) on 16 vCPUs (AMD EPYC).", "VASP, BEEF-vdW single point with its error ensemble, 3 runs: from 35 s (3 atoms, 4,335 k-points) to 95 s (2 atoms, 2,560 k-points, spin-polarised) on 16 vCPUs, summing to 2.8 min.", "Together these used 88 vCPU-minutes."]}}